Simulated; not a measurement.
{"formula": "Pb4(BO3)2(SO4)", "space_group": "P2_1/c", "property": "relaxed structure and ground state", "method": {"name": "RPBE", "program": "dft", "in_general": "The crystal is relaxed with density functional theory in a plane-wave PAW code, using RPBE, a GGA functional, with spin. DFT starts from a learned potential's guess (PET-MAD or PET-OMat) where that lies near the starting structure, and from the starting structure too where the guess goes far. A few collinear magnetic orders are tried wherever a moment survives, and the relaxation keeps the starting symmetry unless such an order lowers it. All this is at 0 K, for perfectly ordered crystals, without zero-point energy, spin–orbit coupling, a Hubbard U or long-range dispersion forces.", "caveats": ["Spin–orbit coupling, which is left out, may narrow this gap. In our tests on 186 insulators with lead, pooled over methods from PBE and r²SCAN to hybrids and G₀W₀, it took 0.3 eV off the gap in the median, and up to 1.4."]}, "structure": {"cell": {"a": 7.443, "b": 16.221, "c": 10.088, "beta": 109.8}, "sites": [["Pb", "4e", 0.0261, 0.1945, 0.4284], ["Pb", "4e", 0.1426, 0.0576, 0.7737], ["Pb", "4e", 0.3487, 0.0605, 0.2123], ["Pb", "4e", 0.4514, 0.6746, 0.9301], ["B", "4e", 0.2178, 0.245, 0.2322], ["B", "4e", 0.2619, 0.5056, 0.9976], ["S", "4e", 0.2984, 0.629, 0.5129], ["O", "4e", 0.0856, 0.2007, 0.7534], ["O", "4e", 0.1125, 0.5911, 0.5042], ["O", "4e", 0.1877, 0.5174, 0.8512], ["O", "4e", 0.2122, 0.0631, 0.5609], ["O", "4e", 0.2647, 0.2433, 0.111], ["O", "4e", 0.2898, 0.1826, 0.3355], ["O", "4e", 0.2921, 0.7217, 0.5401], ["O", "4e", 0.3393, 0.6166, 0.3787], ["O", "4e", 0.3896, 0.5651, 0.0771], ["O", "4e", 0.4571, 0.5929, 0.6369]], "relaxed_in": "RPBE", "starting_structure": "a measured one from the Crystallography Open Database", "before_relaxation": {"space_group": "P2_1/c", "cell": {"a": 6.936, "b": 15.878, "c": 9.605, "beta": 110.77}, "sites": [["Pb", "4e", 0.0065, 0.1779, 0.4249], ["Pb", "4e", 0.1447, 0.0603, 0.7964], ["Pb", "4e", 0.3497, 0.0714, 0.2047], ["Pb", "4e", 0.4379, 0.6756, 0.9053], ["B", "4e", 0.2041, 0.2479, 0.2257], ["B", "4e", 0.263, 0.5039, 0.9989], ["S", "4e", 0.2847, 0.6338, 0.512], ["O", "4e", 0.0576, 0.1973, 0.7388], ["O", "4e", 0.0853, 0.5986, 0.4966], ["O", "4e", 0.1791, 0.5066, 0.8438], ["O", "4e", 0.2309, 0.0648, 0.5754], ["O", "4e", 0.2607, 0.2471, 0.1042], ["O", "4e", 0.2796, 0.1848, 0.3329], ["O", "4e", 0.2956, 0.7232, 0.5596], ["O", "4e", 0.3177, 0.631, 0.369], ["O", "4e", 0.3844, 0.5701, 0.0724], ["O", "4e", 0.4489, 0.589, 0.6284]]}}, "values": {"volume_Å3_per_atom": 16.85, "density_g_per_cm3": 6.04, "formation_energy_eV_per_atom": -1.546, "band_gap_eV": 3.18, "least_direct_gap_eV": 3.18, "magnetic_order": "none"}, "measured": ["Measured at 294 K: a = 6.936 Å, b = 15.878 Å, c = 9.605 Å and β = 110.77° (Ruan et al., Journal of Solid State Chemistry, 2018; COD 1561146). The relaxed volume is 15.9% larger. In the measured cell, the relaxed fractional coordinates put every atom within 0.30 Å of its measured place."], "notes_on_the_results": {"notes": ["Relaxed Pb₄(BO₃)₂(SO₄): space group P2_1/c, 68 atoms in the primitive cell, 16.85 Å³ per atom, 6.04 g/cm³", "Neighbours: Pb1 has 5 O at 2.31 to 2.84 Å [1 more O at 3.16 Å]. Pb2 has 4 O (3 at 2.36 to 2.44 and 1 at 2.86 Å) [PbO₄, all to one side, with angles of 76 to 167°; 1 more O at 3.19 Å]. Pb3 has 5 O (3 at 2.35 to 2.48 and 2 at 2.80 to 2.92 Å) [1 more O at 3.13 Å]. Pb4 has 4 O at 2.46 to 2.65 Å [PbO₄, all to one side, with angles of 73 to 141°; 2 more O at 3.07 to 3.15 Å]. B1 and B2 have 3 O at 1.38 to 1.42 Å. S has 4 O at 1.49 to 1.53 Å. O1, O3, O4 and O9 have 1 B at 1.39 to 1.40 Å and 2 Pb at 2.35 to 2.64 Å. O2 has 1 S at 1.49 Å. O5 has 1 B at 1.38 Å and 2 Pb at 2.31 and 2.65 Å. O6 has 1 B at 1.42 Å and 3 Pb (1 at 2.45, 1 at 2.46 and 1 at 2.50 Å). O7 has 1 S at 1.53 Å and 2 Pb at 2.52 and 2.84 Å. O8 has 1 S at 1.50 Å and 1 Pb at 2.92 Å (S–O–Pb 139°). O10 has 1 S at 1.52 Å and 2 Pb at 2.80 and 2.86 Å. The shortest Pb–B distance is 2.92 Å and Pb–Pb 3.68 Å.", "Formation energy: −1.546 eV per atom, from fcc Pb (space group Fm-3m), α-rhombohedral B (space group R-3m), orthorhombic S₈ (space group Fddd) and O₂ molecules.", "Magnetism: no moments survive from a start with parallel spins.", "Band gap (RPBE): 3.18 eV, direct, at Γ. Spin–orbit coupling, which is left out, may narrow this gap. In our tests on 186 insulators with lead, pooled over methods from PBE and r²SCAN to hybrids and G₀W₀, it took 0.3 eV off the gap in the median, and up to 1.4."]}, "run_times": {"this_calculation": ["The learned potential PET-MAD, first guess at the structure, which DFT may not use (68 atoms): 17 s on 4 vCPUs (Intel Xeon).", "RPBE single point, 2 runs (68 atoms): 32 s (40 k-points) and 33 s (12 k-points, spin-polarised) on 16 vCPUs (AMD EPYC).", "RPBE relaxation, 2 runs (68 atoms, 12 k-points): 16 s (2 steps) and 84 s (15 steps) on 16 vCPUs.", "RPBE single point with band energies, 2 runs (68 atoms, 12 k-points): 21 s (bands at 5 k-points) and 35 s (bands at 32 k-points) on 16 vCPUs (Intel Xeon).", "Together these used 60 vCPU-minutes."]}}